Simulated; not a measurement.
{"property": "how strain changes a point defect's energies", "host": "fluorite-type NiSi2", "formula": "NiSi2", "defect": "Cr on a site of Ni", "symbol": "Cr_Ni", "method": "Plane-wave PAW DFT, in a supercell of 96 sites with 6×6×6 k-points, Methfessel–Paxton smearing of 0.2 eV and the defect's own symmetry, at 0 K and without vibrations, dispersion or spin–orbit coupling. It started on that site and was rattled and relaxed, and no other site was searched. PBEsol relaxed the atoms to 0.005 eV/Å without strain, and to 0.01 at each strain of the series. r²SCAN and RPBE each moved the atoms again, without strain. Each method has its own lattice and elastic constants, and its cutoff's middle is 390 eV in PBEsol, 570 eV in r²SCAN and 390 eV in RPBE. Each relaxed cell was searched for lower electronic states of that symmetry. A strained one starts from the unstrained structure and magnetic order, so another form may come lower under strain. Dipoles come from the stress less the perfect supercell's, averaged over the defect's own symmetry.", "known_error": "On about 4×4×4 k-points the main method (PBEsol, or RPBE in Fe, Co and Ni) missed 63 measured volumes of solutes and vacancies in elemental metals by just over 25% of their mean size on average, with every clear sign right, which narrowly fails a mark that was set beforehand. It was worst in iron and for both vacancies that were checked, whose contractions came out about twice the measured ones. No compound was checked. The series' departures from straight lines depend on the k-mesh, and are unsure.", "definitions": "Strain and stress are positive in tension. The conventional cell's a lies along x and its b in the plane of x and y, and tensors are listed as xx, yy, zz, yz, xz and xy. The elastic dipole is minus the formation energy's slope in the strain, with the atoms' chemical potentials fixed. The relaxation volume is that energy's slope in the pressure, where 1 Å³ is 6.24 meV/GPa. It's the crystal's change of volume at a fixed number of sites. An atom's listed neighbours are only its nearest, and may leave out bonds that are over about a tenth longer. Under biaxial strain the crystal is a film on the named plane with a free face, and under uniaxial stress a bar along the named direction with free sides, both by linear elasticity.", "notes": [], "host_crystal": {"space_group": "Fm-3m", "a_b_c_Å": {"PBEsol": [5.39, 5.39, 5.39], "r²SCAN": [5.386, 5.386, 5.386], "RPBE": [5.479, 5.479, 5.479]}, "volume_per_atom_Å3": {"PBEsol": 13.05, "r²SCAN": 13.02, "RPBE": 13.7}, "bulk_modulus_GPa": {"PBEsol": 160, "r²SCAN": 162, "RPBE": 138}, "elastic_constants_in_PBEsol_GPa": {"C11": 198, "C12": 141, "C44": 81}}, "structure_in_PBEsol": {"point_group_within_0.04_Å": "m-3m", "in_words": "One Cr has 8 Si at 2.33 Å, and lies on a site of Ni, which in the perfect crystal has 8 neighbours at a mean 2.33 Å.", "nearest_atoms_Å": ["Cr 0.00 0.00 0.00", "Si 1.34 1.34 1.34", "Si -1.34 1.34 -1.34", "Si -1.34 -1.34 1.34", "Si -1.34 -1.34 -1.34", "Si 1.34 1.34 -1.34", "Si 1.34 -1.34 1.34", "Si 1.34 -1.34 -1.34", "Si -1.34 1.34 1.34"]}, "Bader_charges_and_volumes_in_PBEsol": "Cr -0.07 e and 11.3 Å³; the perfect host's Ni -0.98 e and 13.4 Å³; the perfect host's Si +0.49 e and 12.9 Å³", "elastic_dipole_eV": {"PBEsol": [-2.7, -2.7, -2.7, 0.0, 0.0, 0.0], "r²SCAN": [-2.5, -2.5, -2.5, 0.0, 0.0, 0.0], "RPBE": [-2.3, -2.3, -2.3, 0.0, 0.0, 0.0]}, "relaxation_volume_Å3": {"PBEsol": -2.7, "r²SCAN": -2.5, "RPBE": -2.7}, "slopes_of_the_formation_energy": {"meV_per_%_of_biaxial_strain": {"(0 0 1)": {"PBEsol": 15, "r²SCAN": 16, "RPBE": 14}}, "meV_per_%_of_strain_under_uniaxial_stress": {"[1 0 0]": {"PBEsol": 4, "r²SCAN": 5, "RPBE": 4}}}, "agreement_of_the_methods": "Each of the defect's volumes and slopes has 3 methods. Of the 2 that aren't close to zero, they agree on every sign, and their range is a median 10% of the largest size.", "series_in_PBEsol": {"hydrostatic_pressure": {"volume_change_%": [-1.5, 0.0, 1.5], "pressure_GPa": [2.49, 0.0, -2.32], "defect": {"change_in_formation_energy_meV": [-40, 0, 39], "mean_distance_from_Cr_to_its_8_nearest_Si_Å": [2.315, 2.327, 2.338]}}, "biaxial_strain_on_(0 0 1)": {"strain_%": [-2.0, -1.0, 0.0, 1.0, 2.0], "stress_GPa": [-3.0, -1.44, 0.0, 1.37, 2.76], "volume_change_per_unit_strain": 0.57, "defect": {"change_in_formation_energy_meV": [43, 8, 0, 36, 92], "mean_distance_from_Cr_to_its_8_nearest_Si_Å": [2.317, 2.322, 2.327, 2.332, 2.336]}}, "uniaxial_stress_along_[1 0 0]": {"strain_%": [-1.0, 0.0, 1.0], "stress_GPa": [-0.8, 0.0, 0.81], "volume_change_per_unit_strain": 0.17, "defect": {"change_in_formation_energy_meV": [4, 0, 12], "mean_distance_from_Cr_to_its_8_nearest_Si_Å": [2.326, 2.327, 2.328]}}}, "run_times": ["PBEsol relaxation, in the DFT code (96 atoms): 54 s on 32 vCPUs (AMD EPYC).", "PBEsol relaxation and search for lower states of the perfect supercell, in the DFT code (96 atoms): 55 s on 16 vCPUs (AMD EPYC).", "PBEsol relaxation and search for lower states, in the DFT code (96 atoms): 68 s on 32 vCPUs (AMD EPYC).", "PBEsol relaxations and searches for lower states under strain of the perfect supercell, in the DFT code, 3 runs (96 atoms): 97 to 246 s each on 16 vCPUs (AMD EPYC).", "PBEsol relaxations and searches for lower states under strain, in the DFT code, 3 runs (96 atoms): 217 to 671 s each on 32 vCPUs (AMD EPYC, Intel Xeon).", "r²SCAN relaxation and search for lower states of the perfect supercell, in the DFT code (96 atoms): 91 s on 16 vCPUs (AMD EPYC).", "r²SCAN relaxation and search for lower states, in the DFT code (96 atoms): 353 s on 32 vCPUs (Intel Xeon).", "RPBE relaxation and search for lower states of the perfect supercell, in the DFT code (96 atoms): 55 s on 16 vCPUs (AMD EPYC).", "RPBE relaxation and search for lower states, in the DFT code (96 atoms): 79 s on 32 vCPUs (Intel Xeon)."]}